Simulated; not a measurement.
{"formula": "Gd3CuGeS7", "space_group": "P6_3", "property": "electronic permittivity and Born charges", "method": {"name": "HSE06 perturbation theory, with the ions held, on the structure from r²SCAN, in its magnetic order and averaged over that order's domains", "program": "dft", "known_error": "In our tests of HSE06 on 15 magnetic insulators, beside four in which it gave no value or didn't finish, the electronic permittivity was typically 6% from the measured one, and no crystal's mean error was much over 10%, except in two compounds of Eu, whose values were 20 and 51% too high."}, "notes": ["The indices and the reflectance, at normal incidence, hold well below the gap and above the vibrations, and the polarisability is by Clausius and Mossotti's relation. A single permittivity is a mean over directions, and the single index and the reflectance follow from the mean electronic permittivity. The principal indices are listed lowest first, and the birefringence is their spread.", "Tensors have x along a and y in the plane of a and b, and a Born tensor is that of the atom at its site's listed position, with a row for each direction of the field. An element's sites are numbered in the structure's order.", "The structure's stability wasn't tested in HSE06.", "The remaining notes are on the crystal's structure and ground state.", "The gap in r²SCAN is typically 20 to 30% too narrow, by our tests.", "r²SCAN can choose the wrong magnetic order, or give one to a crystal that really has none."], "caution": "The crystal's structure or ground state is in some doubt; see the notes after the results.", "values": {"electronic_permittivity": 6.7, "refractive_index": 2.59, "principal_refractive_indices": [2.563, 2.6, 2.6], "birefringence": 0.037, "reflectance_below_the_gap": 0.196, "electronic_polarisability_Å3_per_formula_unit": 39.1, "electronic_permittivity_tensor": [[6.76, 0, 0], [0, 6.76, 0], [0, 0, 6.57]], "born_charges_e": [{"site": "Gd", "mean": 4.06, "tensor": [[3.49, -0.16, 0.34], [-0.05, 4.91, 0.51], [0.21, 0.01, 3.77]]}, {"site": "Cu", "mean": 0.32, "tensor": [[0.25, -0.02, 0], [0.02, 0.25, 0], [0, 0, 0.46]]}, {"site": "Ge", "mean": 2.93, "tensor": [[2.76, 0.18, 0], [-0.18, 2.76, 0], [0, 0, 3.27]]}, {"site": "S1", "mean": -2.11, "tensor": [[-1.94, -0.06, 0], [0.06, -1.94, 0], [0, 0, -2.46]]}, {"site": "S2", "mean": -2.32, "tensor": [[-2.85, -0.12, 0.09], [-0.26, -1.62, -0.17], [0.01, -0.16, -2.48]]}, {"site": "S3", "mean": -2.12, "tensor": [[-2.48, 0.16, 0.14], [0.25, -2.16, -0.16], [0.26, -0.12, -1.71]]}]}, "structure": {"cell": {"a": 9.96, "c": 5.824}, "sites": [["Gd", "6c", 0.1315, 0.3573, 0], ["Cu", "2a", 0, 0, 0.0496], ["Ge", "2b", "1/3", "2/3", 0.417], ["S", "2b", "1/3", "2/3", 0.7921], ["S", "6c", 0.0961, 0.2555, 0.533], ["S", "6c", 0.1008, 0.58, 0.2601]], "relaxed_in": "r²SCAN", "starting_structure": "a calculated one from the Materials Project"}, "ground_state": {"method": "r²SCAN", "program": "dft", "energy_above_hull_meV_per_atom": 0, "magnetic_order": "ferrimagnetic", "kind_of_order_is_decided_in_this_method": false}, "notes_on_the_results": {"notes": ["The remaining notes are on the crystal's structure and ground state.", "The magnetic order is undecided, since the lowest states are too close to rank with confidence."]}, "run_times": {"this_property": ["HSE06 single point (24 atoms, 12 k-points, spin-polarised): 2.2 min on 16 vCPUs (Intel Xeon).", "HSE06 DFPT permittivity and Born charges with their ground state (24 atoms, 12 k-points, further k-points of its own for the field's response, spin-polarised): 37 min on 32 vCPUs (Intel Xeon).", "Together these used 21 vCPU-hours."]}}